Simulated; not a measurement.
{"formula": "La2Ni16Ga", "space_group": "R3m", "property": "orbital make-up of the electronic states", "method": {"name": "r²SCAN, with Löwdin's projections of the states", "program": "our DFT code", "known_error": "In our tests on 61 crystals, our DFT code and VASP agreed within 0.05 eV on a centre and 1 point on a share nine times in ten, but another choice of orbitals often changes a share by 10 to 60% of itself, and typically moves a centre by 0.1 eV, or by 0.3 for an early metal's d and 0.7 for a metal's p."}, "notes": ["Our DFT code projects the states on free atoms' orbitals, made orthogonal by Löwdin's method, and our own script averages over energy, so counts and shares are approximate.", "A shell's centre is the mean energy of the middle 80% of its filled states, over all its element's atoms, and its marks are the means around their 10% and 90% points. Its count includes its share of the bonds, so a formally empty shell has one too.", "Energies are from the Fermi level, and states are counted down to −12 eV, or −17 for La 5d, Ga 4s and Ga 4p. A shell may have gaps between its marks, so its centre is a mean and needn't be a level. Weight in a distant band can pull a mark far out, and the centre too.", "Densities of states are of both spins, and are converged to about 5%, except beside narrow peaks and in dips. Those at the Fermi level are averaged over about 0.1 eV, so beside a steep edge they take in its tail.", "The rest of the states lies in shells that aren't named, such as most elements' outer s, or in no orbital, as between the atoms. Most metals' empty p shells aren't projected on, so their neighbours' counts and shares take in part of that weight.", "The d shell of La is wide enough to take in part of the neighbours' states, so its weight in the filled states and at the Fermi level can be too high.", "The f shell of La is empty in the free atom, so its count is mixed in from other states, and its weight in the filled states and at the Fermi level depends much on the projection.", "The remaining notes are on the crystal's structure and ground state.", "r²SCAN can give a metal moments that are too large, or that the real one lacks, and can choose the wrong order."], "values": {"filled_shells": {"La 5d": {"electrons_per_atom": 2.5, "centre_eV": -2.9, "lower_mark_eV": -5.3, "upper_mark_eV": -1.0}, "La 4f": {"electrons_per_atom": 0.2, "centre_eV": -1.86, "lower_mark_eV": -3.7, "upper_mark_eV": -0.5}, "Ni 3d": {"electrons_per_atom": 8.8, "centre_eV": -2.03, "lower_mark_eV": -3.7, "upper_mark_eV": -0.6}, "Ga 4s": {"electrons_per_atom": 1.3, "centre_eV": -7.65, "lower_mark_eV": -9.2, "upper_mark_eV": -2.4}, "Ga 4p": {"electrons_per_atom": 2.5, "centre_eV": -4.52, "lower_mark_eV": -6.8, "upper_mark_eV": -1.7}}, "states_at_the_fermi_level_per_eV_per_atom": 1.03, "mean_states_per_eV_per_atom_in_ranges_from_the_fermi_level": {"−1.5 to 0 eV": 1.98, "−0.3 to 0 eV": 1.03, "0 to 0.3 eV": 0.93, "0 to 1.5 eV": 0.6}, "shares_at_the_fermi_level_percent": {"Ni 3d": 86, "La 5d": 3, "Ga 4p": 1, "Ga 4s": 1, "the rest": 8}, "states_at_the_fermi_level_per_eV_per_atom_of_its_element": {"La 5d": 0.31, "La 4f": 0.046, "Ni 3d": 1.05, "Ga 4s": 0.13, "Ga 4p": 0.25}}, "structure": {"cell": {"a": 8.357, "c": 12.141}, "sites": [["La", "3a", 0, 0, 0], ["La", "3a", 0, 0, 0.3107], ["Ni", "3a", 0, 0, 0.5529], ["Ni", "9b", 0.1635, 0.8365, 0.8285], ["Ni", "9b", 0.1672, 0.8328, 0.485], ["Ni", "9b", 0.1694, 0.8306, 0.1412], ["Ni", "18c", -0.0002, 0.2893, 0.6506], ["Ga", "3a", 0, 0, 0.7444]], "relaxed_in": "r²SCAN", "starting_structure": "a calculated one from the Alexandria database"}, "ground_state": {"method": "r²SCAN", "program": "our DFT code", "energy_above_hull_meV_per_atom": 36, "magnetic_order": "ferromagnetic"}, "notes_on_the_results": {"notes": ["Within 1.5 eV of the Fermi level the density of states, per eV and atom and averaged over about 0.1 eV, is highest (2.73) at −1.15 eV. Within 1.5 eV of the Fermi level it is lowest (0.36) at +0.95 eV."]}, "run_times": {"this_property": ["Our DFT code, r²SCAN single point with density of states (19 atoms, 6×6×6 k-mesh, 11×11×11 k-mesh for the density of states, spin-polarised): 5.1 min on 16 vCPUs (Intel Xeon)."]}}